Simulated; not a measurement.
{"material": "amorphous In₇₆Ge₂₄ oxide", "family": "amorphous oxide semiconductors", "design": {"base": "In", "second": "Ge", "second_percent": 24, "third": null, "third_percent": 0, "fourth": null, "fourth_percent": 0}, "nominal_atomic_percent": {"Ge": 9.16, "In": 29.01, "O": 61.83}, "method": "One cell of this glass, which learned potentials quenched from the melt and DFT then relaxed. One cell's values scatter about the glass's. Springs kept the hot anions from pairing. So fast a quench leaves more disorder than a real glass has, and the composition may really crystallise or unmix. VASP then calculated the cells in r²SCAN+rVV10 at one k-point, without spin. A cell counts as relaxed if no force is over 0.15 eV/Å. A learned potential proposes how the ions follow a strain or a field, and directions in which it slides are pinned. That can leave one cell's modulus a fifth too high. The moduli are Voigt's averages, an upper bound. Neighbours are counted within 1.32 times the cation's usual distance to its three nearest anions, and their means are over the cations. The mean bond length averages each kind of bond's median. The formation energy is from the elements' crystals and molecules, whose runs had their own cutoff and k-meshes, with no correction. The electrons' responses are plain r²SCAN's. ε∞ is from our DFT code, by perturbation theory on a 3×3×3 mesh, with the cells as VASP had relaxed them. The ions' part of κ is VASP's, with Born charges from a finite field at one k-point. The spectrum is VASP's, of independent electrons on a 3×3×3 mesh, with the empty bands raised by HSE06's shift. Tauc's line is fitted where α is 30,000 to 200,000 per cm, and no gap is given where it ends well below the cells' lowest transitions. The index is at 633 nm, from our DFT code's ε∞, with that spectrum's dispersion.", "check_against_measurements": {"summary": "Against measurements on dense films and bulk glasses of oxides and oxynitrides, this method's mean error, and its root-mean-square error in a change, were: density 1% low and 5% (45 cases); Young's modulus 18% low and 21% (29 cases); index 1% high and 3% (34 cases); dielectric constant κ 3% low and 37% (76 cases); Tauc gap 13% low and 23% (31 cases, and 1 with no value). Over amorphous materials of all sorts, they were 1% high and 2% for 50 bond lengths, and 1% high and 13% for 53 coordination numbers. No formation energy or thermal conductivity was compared. Those cases had ε∞ from VASP's finite field at one k-point, so the index and κ with our DFT code's ε∞ haven't been compared with measurements.", "properties": {"density": {"bar": "met", "least_change_taken_as_resolved": "12%"}, "Young's modulus": {"bar": "missed, with an error in a change of 21% (23% among films), against a bar of 11% and 64% for predicting no change", "least_change_taken_as_resolved": "26%"}, "refractive index": {"bar": "missed, with an error in a change of 4.1% among films, against a bar of 3.5% and 19% for predicting no change", "least_change_taken_as_resolved": "7%"}, "dielectric constant κ": {"bar": "missed, with an error in a change of 37% (45% among films), against a bar of 15% and 90% for predicting no change", "least_change_taken_as_resolved": "57%"}, "mean bond length": {"bar": "missed, with an error in a change of 2.7% among films, against a bar of 2% and 22% for predicting no change", "least_change_taken_as_resolved": "4%"}, "mean coordination number": {"bar": "missed, with an error in a change of 13% (15% among films), against a bar of 10% and 69% for predicting no change", "least_change_taken_as_resolved": "17%"}}}, "atoms_in_the_cell": {"Ge": 9, "In": 28, "O": 60}, "density_g_per_cm3": 6.38, "youngs_modulus_gpa": 98.126, "mean_coordination": 5.459, "mean_bond_length_angstrom": 2.085, "formation_energy_ev_per_atom": -1.796, "static_dielectric_constant": 15.098, "refractive_index": 2.09, "bulk_modulus_gpa": 91.125, "shear_modulus_gpa": 37.154, "electronic_dielectric_constant": 4.159, "hse06_gap_between_levels_at_gamma_ev": 2.498, "failures": [], "structure_from_the_learned_potential": {"cubic_cell_side_angstrom": 10.844, "positions_angstrom": {"Ge": [[3.412, 4.339, 4.864], [7.381, 7.788, 0.284], [7.231, 5.723, 6.717], [2.783, 8.859, 2.058], [10.387, 8.623, 0.799], [7.746, 3.622, 8.921], [10.721, 4.626, 9.998], [3.448, 0.166, 10.135], [0.84, 0.374, 1.781]], "In": [[9.628, 1.424, 10.626], [2.491, 5.016, 7.71], [0.998, 9.718, 6.644], [8.568, 1.755, 3.233], [1.348, 6.842, 4.572], [9.238, 9.591, 8.795], [9.182, 1.287, 6.658], [9.276, 5.838, 2.189], [5.279, 6.125, 9.315], [4.123, 1.058, 2.694], [3.982, 10.786, 5.935], [3.652, 3.482, 10.719], [7.381, 8.781, 6.193], [4.156, 7.629, 6.419], [1.295, 1.896, 8.225], [2.093, 8.123, 9.668], [10.328, 4.334, 5.331], [9.915, 9.411, 3.916], [6.711, 0.263, 0.87], [1.059, 1.703, 4.873], [6.358, 5.547, 3.925], [6.571, 3.669, 1.166], [5.95, 2.426, 5.843], [10.229, 6.847, 7.358], [6.534, 0.786, 8.667], [0.963, 3.594, 2.288], [3.888, 6.096, 1.881], [6.052, 9.133, 3.346]], "O": [[5.824, 6.783, 7.278], [9.718, 7.995, 2.299], [2.758, 9.04, 5.848], [10.663, 6.142, 9.261], [7.037, 9.077, 1.42], [8.507, 7.906, 7.661], [5.167, 5.125, 0.498], [2.816, 9.929, 8.941], [0.864, 5.653, 6.437], [3.987, 9.762, 3.015], [7.792, 6.184, 0.819], [6.245, 0.448, 2.843], [6.311, 4.462, 5.799], [10.049, 0.302, 2.723], [1.844, 3.781, 4.286], [5.182, 1.052, 7.21], [1.193, 9.569, 2.535], [3.181, 6.984, 8.292], [7.205, 5.22, 8.546], [2.525, 4.514, 1.282], [4.853, 2.337, 1.215], [2.063, 0.785, 6.567], [2.494, 7.301, 2.939], [4.05, 4.506, 8.986], [3.231, 6.085, 5.336], [0.902, 7.674, 0.398], [8.024, 0.165, 10.038], [1.909, 1.354, 2.974], [0.316, 8.681, 8.288], [5.47, 7.117, 2.964], [10.831, 8.166, 5.409], [10.692, 5.593, 3.672], [8.076, 1.981, 1.242], [6.21, 7.844, 9.883], [9.38, 3.436, 9.614], [7.915, 9.467, 4.336], [8.968, 5.135, 6.715], [10.729, 10.319, 0.355], [3.5, 8.02, 0.648], [0.026, 2.668, 6.544], [10.512, 4.647, 0.899], [4.355, 1.589, 4.686], [4.543, 4.444, 3.527], [3.503, 3.62, 6.44], [5.212, 0.104, 10.207], [10.331, 2.859, 3.756], [5.412, 9.169, 5.586], [2.925, 1.766, 9.605], [2.727, 10.777, 0.904], [7.476, 6.771, 5.247], [7.628, 2.447, 7.64], [1.255, 3.825, 9.183], [7.933, 10.531, 7.368], [0.498, 1.931, 0.869], [10.348, 0.797, 8.605], [9.008, 8.367, 10.508], [10.513, 0.064, 5.471], [7.704, 4.352, 2.829], [7.858, 1.883, 5.11], [6.618, 2.886, 10.011]]}}, "structure_relaxed_by_dft": {"cubic_cell_side_angstrom": 10.792, "positions_angstrom": {"Ge": [[3.423, 4.281, 4.821], [7.318, 7.743, 0.306], [7.233, 5.747, 6.723], [2.752, 8.839, 1.982], [10.314, 8.577, 0.834], [7.709, 3.633, 8.879], [10.729, 4.631, 9.944], [3.41, 0.084, 10.047], [0.81, 0.373, 1.767]], "In": [[9.561, 1.442, 10.57], [2.47, 4.969, 7.67], [0.993, 9.678, 6.639], [8.48, 1.757, 3.229], [1.373, 6.846, 4.548], [9.169, 9.534, 8.785], [9.129, 1.291, 6.624], [9.217, 5.809, 2.212], [5.214, 6.132, 9.266], [4.116, 1.088, 2.696], [3.95, 10.717, 5.889], [3.648, 3.438, 10.639], [7.326, 8.739, 6.187], [4.126, 7.58, 6.367], [1.287, 1.865, 8.189], [2.017, 8.003, 9.604], [10.277, 4.319, 5.306], [9.86, 9.376, 3.921], [6.642, 0.307, 0.873], [1.066, 1.698, 4.844], [6.335, 5.525, 3.935], [6.553, 3.693, 1.161], [5.88, 2.457, 5.857], [10.204, 6.832, 7.296], [6.489, 0.778, 8.628], [0.95, 3.596, 2.271], [3.876, 6.077, 1.859], [6.025, 9.103, 3.335]], "O": [[5.823, 6.827, 7.239], [9.609, 7.958, 2.324], [2.7, 8.954, 5.764], [0.087, 6.134, 9.152], [6.998, 9.063, 1.421], [8.449, 7.822, 7.649], [5.14, 5.106, 0.48], [2.784, 9.803, 8.835], [0.89, 5.625, 6.374], [3.976, 9.739, 2.948], [7.72, 6.126, 0.84], [6.247, 0.495, 2.866], [6.281, 4.485, 5.824], [9.973, 0.317, 2.709], [1.849, 3.739, 4.252], [5.128, 1.033, 7.184], [1.146, 9.51, 2.54], [3.172, 6.933, 8.229], [7.158, 5.236, 8.543], [2.523, 4.482, 1.257], [4.861, 2.284, 1.172], [2.067, 0.769, 6.534], [2.502, 7.286, 2.908], [4.052, 4.465, 8.914], [3.264, 6.035, 5.253], [0.897, 7.633, 0.465], [7.97, 0.156, 10.006], [1.91, 1.333, 2.941], [0.289, 8.65, 8.269], [5.461, 7.082, 2.947], [10.752, 8.115, 5.416], [10.676, 5.574, 3.646], [8.04, 2.02, 1.226], [6.162, 7.837, 9.836], [9.358, 3.474, 9.549], [7.866, 9.455, 4.343], [8.952, 5.094, 6.738], [10.636, 10.267, 0.346], [3.486, 7.955, 0.588], [0.043, 2.662, 6.528], [10.466, 4.675, 0.888], [4.297, 1.607, 4.678], [4.573, 4.362, 3.489], [3.521, 3.577, 6.411], [5.172, 0.04, 10.147], [10.268, 2.848, 3.741], [5.365, 9.133, 5.541], [2.906, 1.704, 9.559], [2.638, 10.624, 0.852], [7.505, 6.745, 5.215], [7.583, 2.437, 7.616], [1.292, 3.763, 9.162], [7.887, 10.47, 7.34], [0.494, 1.939, 0.853], [10.282, 0.788, 8.565], [8.965, 8.263, 10.463], [10.464, 0.072, 5.446], [7.686, 4.318, 2.856], [7.786, 1.903, 5.109], [6.583, 2.874, 9.966]]}}, "run_times": ["r²SCAN response to a field in our DFT code, 4 runs (97 to 102 atoms): 26 to 28 s each on one H100."]}